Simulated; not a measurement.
{"series": "Guests making the same hops into vacancies of amorphous Ti₄₂C₁₇N₄₁, in which only the guest changes", "guest": "Zr", "host": "amorphous Ti₄₂C₁₇N₄₁", "what": "One Zr atom on a site of Ti, hopping into a vacancy of that site's element beside it. A real glass needn't diffuse by vacancies, which can close up, above all when it's warm.", "method": "Plane-wave PAW DFT in our DFT code, in neutral cells at the host's own lattice, with a Gaussian smearing of 0.1 eV and no vibrational terms. r²SCAN relaxed the atoms to about 0.025 eV/Å, and ran climbing-image elastic bands to 0.06, at the one k-point (¼, ¼, ¼) and without the program's default test that a top has only one unstable direction. Its energies are single points with a search for lower electronic states, on a shifted 2×2×2 mesh, with a smooth cutoff centred on 510 eV, and are extrapolated to no smearing. PBEsol and RPBE have the same structures, scaled to the host's volume in that functional, with no relaxation or search of their own, so a very low barrier can come out negative. They start from r²SCAN's state, or for a foreign guest from V to Ni afresh, with a moment on it.", "search": "The learned potential PET-MAD-S 1.6 tried 24 random vacancies, each with up to three of its nearest like atoms. 22 stayed open at both ends of a hop with a barrier, and each took its easiest such hop. r²SCAN ran 12 of them for the host's own atom, and these are among those that it confirmed. So they aren't a fair sample of all its sites, and probably favour that atom over a guest. A guest starts from that atom's band. The potential also relaxed three bowed paths for it, and r²SCAN ran the lowest that went another way, if that was about as low. Other neighbours' hops, and the vacancy's way back round the guest, weren't tried.", "definitions": "The substitution energy is that of exchanging a host atom for the guest, with both elements as reservoirs. It and the binding count from any lower state to which the host relaxed once its atom was put back (host_settled_by_eV). A vacancy's formation energy is against its own element too. The binding is positive where the guest makes the vacancy cheaper to form. The barrier is the path's top over its start. The activation over the host's own atom is the guest's barrier, less that atom's on the same hop and less the binding. An element's reference is its crystal, relaxed in each functional: hexagonal close-packed Zr; hexagonal close-packed Ti. A rate is (kT/h) exp(−barrier/kT), with that prefactor assumed, for a guest that is already at the start. It ignores the hop back, and so is no rate of diffusion. Neighbours lie within 0.45 Å of the sum of the two covalent radii. Charges and volumes are Bader's, and are null where the program warned of unstable basins at or beside the guest, and for Be, whose charges proved erratic. Moments are Hirshfeld's, and in a host that is otherwise no magnet a small one on the cell alone may be an artefact. atoms_near lists those within 3.6 Å of the guest, by their x, y and z from it in Å. band is at the one k-point, and gives each image's distance of the guest from its start in Å, and its energy in eV. Of the other bands, an unfinished one was usually stopped as too high, so its top is no saddle, and one to no well ends under 0.05 eV below its top. band's_warnings are the program's own codes. estimated_change_at_a_relaxed_volume_eV comes from the pressures and the bulk modulus, and isn't included in any value.", "lab_check": "This sort of host hasn't been checked. In metallic glasses, changes between guests in the main method's mean activation over the host's own atom missed those in measured activation energies of diffusion by 105% of their size.", "known_errors": "Sites differ, and one guest's barriers in one host scatter by a median 60% of their mean. A missed path leaves a barrier too high. Twice as many bowed paths from another seed moved 48 barriers by a mean of 0.000 eV (0.0% of their mean size). Going from the one k-point to the mesh moved 1309 barriers of voids and vacancies by a mean of 0.05 eV (5% of their mean size), and a 3×3×3 mesh then moved 16 voids' barriers by a mean of 0.02 eV (1% of their mean size). VASP's r²SCAN, on the same structures, differed from 23 barriers by a mean of 0.005 eV (0.5% of their mean size). The test of a top's order left 13 voids' barriers unchanged, 12 of them in metallic glasses. Three more, in trial cells of nitrides, gave no comparison, as the repeat found a lower start. No larger cell was tried.", "the_host": {"cells": "3 periodic cells with no surface, chosen from four or five for a low energy and no strong Bragg peak, though so small a cell can be partly ordered or demixed. Learned potentials quenched them from the melt (NEP89, under 1 GPa, at about 100 K/ps; PET-MAD-S 1.6 at about 800 K/ps), with springs to keep hot anions from pairing. The learned PET-MAD-S 1.6 annealed each briefly and kept whichever of 380 or more local disturbances, swaps of unlike atoms among them, lowered it, and r²SCAN relaxed it to about zero stress. Such a glass can still settle further, and a deposited film can be more porous, less pure or crystalline.", "atoms_in_a_cell": {"C": 20, "N": 50, "Ti": 50}, "in_r²SCAN_without_spin": {"density_g_cm3": 4.28, "one_cell's_rough_bulk_modulus_GPa": 150, "states_at_the_Fermi_level_per_eV_and_atom": 0.25, "mean_Bader_charges_e": {"C": -0.75, "N": -1.59, "Ti": 1.89}}}, "over_the_hops": {"on_Ti_sites": {"substitution_energy_eV": {"count": 4, "mean": {"r²SCAN": 0.3, "PBEsol": 0.27, "RPBE": 0.25}, "r²SCAN's_range": [-0.21, 0.57], "r²SCAN's_standard_error": 0.18, "methods'_agreement_beyond_0.05_eV": {"on_each_member's_sign": {"agree": 4, "disagree": 0}, "on_each_pair's_order": {"agree": 5, "disagree": 0, "too_close_to_tell": 1}}}, "binding_to_the_vacancy_eV": {"count": 4, "mean": {"r²SCAN": 0.26, "PBEsol": 0.22, "RPBE": 0.2}, "r²SCAN's_range": [0.17, 0.37], "r²SCAN's_standard_error": 0.05, "methods'_agreement_beyond_0.05_eV": {"on_each_member's_sign": {"agree": 4, "disagree": 0}, "on_each_pair's_order": {"agree": 3, "disagree": 0, "too_close_to_tell": 3}}}, "barrier_eV": {"count": 4, "mean": {"r²SCAN": 1.05, "PBEsol": 1.01, "RPBE": 0.97}, "r²SCAN's_range": [2.07], "r²SCAN's_standard_error": 0.35, "methods'_agreement_beyond_0.05_eV": {"on_each_member's_sign": {"agree": 4, "disagree": 0}, "on_each_pair's_order": {"agree": 6, "disagree": 0}}}, "activation_over_the_host's_own_atom_eV": {"count": 4, "mean": {"PBEsol": -0.59, "RPBE": -0.56}, "r²SCAN's_range": [0.07], "r²SCAN's_standard_error": 0.32, "methods'_agreement_beyond_0.05_eV": {"on_each_member's_sign": {"agree": 4, "disagree": 0}, "on_each_pair's_order": {"agree": 5, "disagree": 0, "too_close_to_tell": 1}}}}}, "hops": [{"hop": 1, "cell": 1, "between_sites_of": "Ti", "doubts": ["Some of these results are doubtful; see the notes after them."], "barrier_eV": {"r²SCAN": 2.07, "PBEsol": 1.93, "RPBE": 1.9}, "substitution_energy_eV": {"r²SCAN": -0.21, "PBEsol": -0.2, "RPBE": -0.18}, "binding_to_the_vacancy_eV": {"r²SCAN": 0.3, "PBEsol": 0.18, "RPBE": 0.21}, "activation_over_the_host's_own_atom_eV": {"r²SCAN": 0.07, "PBEsol": 0.11, "RPBE": 0.13}, "barrier_of_the_host's_own_atom_eV": {"r²SCAN": 1.7, "PBEsol": 1.65, "RPBE": 1.57}, "vacancy's_formation_energy_with_no_guest_eV": {"r²SCAN": 4.59, "PBEsol": 5.22, "RPBE": 3.99}, "log10_of_the_hop's_rate_per_s": {"100 °C": {"r²SCAN": -15.1, "PBEsol": -13.2, "RPBE": -12.8, "spread": 2.3}, "400 °C": {"r²SCAN": -2.4, "PBEsol": -1.3, "RPBE": -1.1, "spread": 1.3}}, "in_r²SCAN": {"with_no_vacancy": {"distance_from_the_site_Å": 0.1, "neighbours": {"C": {"count": 1, "shortest_Å": 2.3, "mean_Å": 2.3}, "N": {"count": 5, "shortest_Å": 2.14, "mean_Å": 2.21}, "Ti": {"count": 9, "shortest_Å": 2.67, "mean_Å": 3.23}}, "charge_e": 2.19, "volume_Å³": 11.4, "moment_μB": 0.0}, "at_the_start": {"neighbours": {"C": {"count": 1, "shortest_Å": 2.22, "mean_Å": 2.22}, "N": {"count": 5, "shortest_Å": 2.06, "mean_Å": 2.28}, "Ti": {"count": 8, "shortest_Å": 2.79, "mean_Å": 3.31}}, "charge_e": 2.3, "volume_Å³": 11.7, "moment_μB": 0.0, "atoms_near": "N -0.95 1.18 1.39; N 2.08 0.41 0.37; C -0.01 -1.47 1.66; N -1.84 0.56 -1.15; N 0.74 0.42 -2.32; N -0.58 -2.09 -1.17; Ti -0.92 -0.50 -2.59; Ti 0.14 -2.98 0.46; Ti -2.59 1.60 0.26; N 0.98 3.01 -0.76; Ti 2.43 2.19 0.64; Ti 3.26 -1.04 0.21; Ti -0.50 3.07 1.52; N 2.20 -2.75 0.08"}, "at_the_top": {"neighbours": {"C": {"count": 1, "shortest_Å": 2.03, "mean_Å": 2.03}, "N": {"count": 3, "shortest_Å": 1.99, "mean_Å": 2.23}, "Ti": {"count": 9, "shortest_Å": 2.92, "mean_Å": 3.4}}, "charge_e": 2.24, "volume_Å³": 13.3, "moment_μB": 0.0, "atoms_near": "N -1.69 0.94 0.46; C -0.40 -1.87 0.68; N 1.98 0.13 -0.58; N 0.72 2.24 1.14; Ti 2.06 2.03 -0.43; Ti -1.14 2.80 0.61; N -2.42 0.22 -2.13; N 0.28 0.00 -3.24; N 2.33 -1.19 1.99; N 0.53 2.67 -1.86; Ti 2.87 -1.51 -0.79; Ti -0.42 -3.26 -0.71; C -0.85 0.41 3.32; Ti -3.13 1.29 -0.76; Ti 0.92 -2.67 2.13; Ti -2.71 0.96 2.16"}, "moving_most_across_the_top": "the guest", "jump_Å": 2.43, "neighbours_left_behind": 7, "other_atoms_that_moved_over_1_Å": [], "band": [[0.0, 0.0], [0.2, 0.29], [1.2, 2.06], [1.9, 0.75], [2.4, 0.1], [2.4, 0.27], [2.4, 0.29]], "band's_warnings": ["neb_end_point"], "moved_with_spin": false, "rise_in_the_cell's_pressure_from_start_to_top_GPa": 0.34, "estimated_change_at_a_relaxed_volume_eV": {"barrier": -0.03}}, "notes_on_the_results": {"doubts": ["At the start, a host atom lies over 1 Å from its place in the hop of the host's own atom."]}}, {"hop": 2, "cell": 2, "between_sites_of": "Ti", "barrier_eV": {"PBEsol": 0.46, "RPBE": 0.37}, "end_over_start_eV": {"PBEsol": 0.09, "RPBE": -0.08}, "substitution_energy_eV": {"r²SCAN": 0.31, "PBEsol": 0.27, "RPBE": 0.23}, "binding_to_the_vacancy_eV": {"r²SCAN": 0.17, "PBEsol": 0.14, "RPBE": 0.12}, "activation_over_the_host's_own_atom_eV": {"PBEsol": -1.52, "RPBE": -1.42}, "barrier_of_the_host's_own_atom_eV": {"PBEsol": 1.84, "RPBE": 1.67}, "vacancy's_formation_energy_with_no_guest_eV": {"r²SCAN": 3.32, "PBEsol": 3.8, "RPBE": 2.87}, "log10_of_the_hop's_rate_per_s": {"100 °C": {"r²SCAN": 6.1, "PBEsol": 6.7, "RPBE": 7.9, "spread": 1.8}, "400 °C": {"r²SCAN": 9.4, "PBEsol": 9.7, "RPBE": 10.4, "spread": 1.0}}, "in_r²SCAN": {"with_no_vacancy": {"distance_from_the_site_Å": 0.2, "neighbours": {"C": {"count": 1, "shortest_Å": 2.21, "mean_Å": 2.21}, "N": {"count": 5, "shortest_Å": 2.0, "mean_Å": 2.25}, "Ti": {"count": 11, "shortest_Å": 2.92, "mean_Å": 3.26}}, "charge_e": 2.22, "volume_Å³": 10.9, "moment_μB": 0.0, "cell's_moment_μB": 0.6}, "at_the_start": {"neighbours": {"C": {"count": 1, "shortest_Å": 2.15, "mean_Å": 2.15}, "N": {"count": 5, "shortest_Å": 2.07, "mean_Å": 2.28}, "Ti": {"count": 10, "shortest_Å": 2.93, "mean_Å": 3.29}}, "charge_e": 2.28, "volume_Å³": 11.2, "moment_μB": 0.0, "cell's_moment_μB": 0.4, "atoms_near": "N -0.94 -1.51 -1.07; N 1.72 -0.54 1.11; C -1.48 1.34 -0.81; N -1.42 -0.45 1.56; N 1.02 0.65 -1.81; N 1.04 2.66 -0.03; Ti -0.59 0.59 -2.81; Ti -2.49 -1.74 0.24; Ti 0.58 -1.63 2.55; N 1.73 -2.25 -1.39; Ti -2.82 0.88 1.14; Ti 2.46 1.80 -1.03; Ti 3.03 -1.21 -0.32; N -0.40 -3.11 1.06; Ti -0.68 3.29 0.52; Ti -0.04 -3.33 -0.91; C -2.32 2.34 -1.02; Ti 2.85 0.60 2.10"}, "at_the_top": {"neighbours": {"C": {"count": 1, "shortest_Å": 2.45, "mean_Å": 2.45}, "N": {"count": 6, "shortest_Å": 2.11, "mean_Å": 2.35}, "Ti": {"count": 10, "shortest_Å": 3.0, "mean_Å": 3.33}}, "charge_e": 2.32, "volume_Å³": 11.6, "moment_μB": 0.0, "cell's_moment_μB": 0.9}, "moving_most_across_the_top": "the guest", "at_the_end": {"neighbours": {"C": {"count": 2, "shortest_Å": 2.41, "mean_Å": 2.49}, "N": {"count": 6, "shortest_Å": 2.13, "mean_Å": 2.31}, "Ti": {"count": 8, "shortest_Å": 2.98, "mean_Å": 3.16}}, "charge_e": 2.23, "volume_Å³": 11.3, "moment_μB": 0.0, "cell's_moment_μB": 0.7}, "jump_Å": 2.35, "neighbours_left_behind": 9, "other_atoms_that_moved_over_1_Å": [], "band": [[0.0, 0.0], [0.1, 0.03], [0.1, 0.0], [0.3, 0.0], [0.5, 0.14], [1.1, 0.48], [1.6, 0.18], [2.0, 0.31], [2.3, 0.1], [2.3, 0.05], [2.4, 0.05]], "band's_warnings": ["neb_end_point"], "moved_with_spin": false, "rise_in_the_cell's_pressure_from_start_to_top_GPa": 0.83, "estimated_change_at_a_relaxed_volume_eV": {"barrier": -0.06}}}, {"hop": 3, "cell": 2, "between_sites_of": "Ti", "barrier_eV": {"r²SCAN": 0.65, "PBEsol": 0.78, "RPBE": 0.65}, "end_over_start_eV": {"r²SCAN": -0.87, "PBEsol": -0.7, "RPBE": -0.65}, "substitution_energy_eV": {"r²SCAN": 0.52, "PBEsol": 0.45, "RPBE": 0.47}, "binding_to_the_vacancy_eV": {"r²SCAN": 0.37, "PBEsol": 0.36, "RPBE": 0.35}, "activation_over_the_host's_own_atom_eV": {"r²SCAN": -0.53, "PBEsol": -0.45, "RPBE": -0.52}, "barrier_of_the_host's_own_atom_eV": {"r²SCAN": 0.81, "PBEsol": 0.87, "RPBE": 0.83}, "vacancy's_formation_energy_with_no_guest_eV": {"r²SCAN": 4.2, "PBEsol": 4.57, "RPBE": 3.5}, "log10_of_the_hop's_rate_per_s": {"100 °C": {"r²SCAN": 4.1, "PBEsol": 2.4, "RPBE": 4.1, "spread": 1.7}, "400 °C": {"r²SCAN": 8.3, "PBEsol": 7.3, "RPBE": 8.3, "spread": 1.0}}, "in_r²SCAN": {"with_no_vacancy": {"distance_from_the_site_Å": 0.1, "neighbours": {"C": {"count": 2, "shortest_Å": 2.29, "mean_Å": 2.33}, "N": {"count": 5, "shortest_Å": 2.16, "mean_Å": 2.26}, "Ti": {"count": 10, "shortest_Å": 2.75, "mean_Å": 3.08}}, "charge_e": 1.92, "volume_Å³": 11.1, "moment_μB": 0.1, "cell's_moment_μB": 0.2}, "at_the_start": {"neighbours": {"C": {"count": 2, "shortest_Å": 2.3, "mean_Å": 2.36}, "N": {"count": 5, "shortest_Å": 2.15, "mean_Å": 2.27}, "Ti": {"count": 9, "shortest_Å": 2.72, "mean_Å": 3.12}}, "charge_e": 1.98, "volume_Å³": 11.6, "moment_μB": 0.0, "atoms_near": "N -1.45 1.55 -0.32; N -1.05 -1.78 0.90; C 1.68 -0.88 -1.30; N 1.08 -1.07 1.73; N 0.92 1.73 1.23; N -1.52 -0.81 -1.57; C -1.45 -0.79 1.78; Ti -0.03 0.55 2.67; Ti 0.93 -2.64 0.23; Ti -1.19 1.21 -2.36; Ti -2.67 0.90 1.09; N 2.59 -1.50 -0.63; Ti -0.58 2.90 0.94; Ti -1.89 -2.50 -0.69; Ti -0.07 -1.70 -2.72; Ti 1.72 0.64 -2.71; N -1.63 1.95 2.36; N -0.29 -3.29 -1.29"}, "at_the_top": {"neighbours": {"C": {"count": 1, "shortest_Å": 2.3, "mean_Å": 2.3}, "N": {"count": 4, "shortest_Å": 2.09, "mean_Å": 2.17}, "Ti": {"count": 8, "shortest_Å": 2.79, "mean_Å": 3.23}}, "charge_e": 2.06, "volume_Å³": 12.9, "moment_μB": 0.0}, "moving_most_across_the_top": "the guest", "at_the_end": {"neighbours": {"C": {"count": 3, "shortest_Å": 2.27, "mean_Å": 2.38}, "N": {"count": 4, "shortest_Å": 2.15, "mean_Å": 2.17}, "Ti": {"count": 8, "shortest_Å": 2.81, "mean_Å": 3.2}}, "charge_e": 2.13, "volume_Å³": 11.6, "moment_μB": 0.0}, "jump_Å": 2.4, "neighbours_left_behind": 10, "other_atoms_that_moved_over_1_Å": [], "band": [[0.0, 0.0], [0.2, 0.17], [0.7, 0.55], [1.1, 0.69], [1.6, 0.53], [2.1, 0.18], [2.4, -0.65], [2.4, -0.82]], "moved_with_spin": false, "rise_in_the_cell's_pressure_from_start_to_top_GPa": 0.4, "estimated_change_at_a_relaxed_volume_eV": {"barrier": -0.03}}}, {"hop": 4, "cell": 3, "between_sites_of": "Ti", "barrier_eV": {"r²SCAN": 0.99, "PBEsol": 0.87, "RPBE": 0.96}, "end_over_start_eV": {"r²SCAN": 0.29, "PBEsol": 0.13, "RPBE": 0.33}, "substitution_energy_eV": {"r²SCAN": 0.57, "PBEsol": 0.54, "RPBE": 0.47}, "binding_to_the_vacancy_eV": {"r²SCAN": 0.21, "PBEsol": 0.2, "RPBE": 0.15}, "activation_over_the_host's_own_atom_eV": {"r²SCAN": -0.52, "PBEsol": -0.48, "RPBE": -0.43}, "barrier_of_the_host's_own_atom_eV": {"r²SCAN": 1.29, "PBEsol": 1.15, "RPBE": 1.25}, "vacancy's_formation_energy_with_no_guest_eV": {"r²SCAN": 3.02, "PBEsol": 3.43, "RPBE": 2.49}, "log10_of_the_hop's_rate_per_s": {"100 °C": {"r²SCAN": -0.4, "PBEsol": 1.2, "RPBE": -0.1, "spread": 1.6}, "400 °C": {"r²SCAN": 5.8, "PBEsol": 6.7, "RPBE": 5.9, "spread": 0.9}}, "in_r²SCAN": {"with_no_vacancy": {"distance_from_the_site_Å": 0.1, "neighbours": {"C": {"count": 3, "shortest_Å": 2.22, "mean_Å": 2.3}, "N": {"count": 4, "shortest_Å": 2.02, "mean_Å": 2.19}, "Ti": {"count": 9, "shortest_Å": 2.85, "mean_Å": 3.24}}, "charge_e": 2.06, "volume_Å³": 11.2, "moment_μB": 0.0, "cell's_moment_μB": 0.5}, "at_the_start": {"neighbours": {"C": {"count": 3, "shortest_Å": 2.25, "mean_Å": 2.38}, "N": {"count": 4, "shortest_Å": 2.01, "mean_Å": 2.16}, "Ti": {"count": 7, "shortest_Å": 2.84, "mean_Å": 3.24}}, "charge_e": 2.17, "volume_Å³": 11.5, "moment_μB": 0.0, "cell's_moment_μB": 0.3}, "at_the_top": {"neighbours": {"C": {"count": 2, "shortest_Å": 2.27, "mean_Å": 2.29}, "N": {"count": 4, "shortest_Å": 2.0, "mean_Å": 2.3}, "Ti": {"count": 9, "shortest_Å": 2.92, "mean_Å": 3.28}}, "charge_e": 2.15, "volume_Å³": 12.4, "moment_μB": 0.0, "cell's_moment_μB": 0.3}, "moving_most_across_the_top": "the guest", "at_the_end": {"neighbours": {"C": {"count": 1, "shortest_Å": 2.46, "mean_Å": 2.46}, "N": {"count": 5, "shortest_Å": 2.0, "mean_Å": 2.27}, "Ti": {"count": 9, "shortest_Å": 2.89, "mean_Å": 3.14}}, "charge_e": 1.98, "volume_Å³": 12.5, "moment_μB": 0.0}, "jump_Å": 2.61, "neighbours_left_behind": 7, "other_atoms_that_moved_over_1_Å": [], "band": [[0.0, 0.0], [0.0, -0.02], [0.1, 0.16], [0.7, 0.41], [0.9, 0.37], [1.0, 0.52], [1.2, 0.74], [1.8, 0.95], [2.3, 0.65], [2.5, 0.39], [2.6, 0.34]], "band's_warnings": ["neb_end_point"], "moved_with_spin": false, "rise_in_the_cell's_pressure_from_start_to_top_GPa": -0.61, "estimated_change_at_a_relaxed_volume_eV": {"barrier": 0.03}}}], "run_times": ["r²SCAN relaxations and elastic bands in our DFT code, for a hop into a vacancy, 4 runs (119 atoms): 29 to 48 s each on one H200.", "searches for lower electronic states, and single points in r²SCAN, PBEsol and RPBE, in our DFT code, 7 runs (119 to 120 atoms): 31 to 98 s each on one H200.", "a search for paths on the learned potential PET-MAD-S 1.6, 4 runs (119 atoms): 534 to 823 s each on 4 vCPUs (AMD EPYC, Intel Xeon).", "r²SCAN relaxations and elastic bands in our DFT code, for a hop into a vacancy, 4 runs (119 atoms): 30 to 75 s each on one H100.", "searches for lower electronic states, and single points in r²SCAN, PBEsol and RPBE, in our DFT code, 8 runs (119 to 120 atoms): 40 to 142 s each on one H100.", "r²SCAN relaxations in our DFT code, of a guest on the host's site, 4 runs (120 atoms): 96 to 168 s each on 8 vCPUs (AMD EPYC, Intel Xeon).", "r²SCAN relaxation of an element's crystal in our DFT code, 2 runs (2 atoms): 12 s each on 8 vCPUs (AMD EPYC).", "PBEsol relaxation of an element's crystal in our DFT code, 2 runs (2 atoms): 8 s each on 8 vCPUs (AMD EPYC).", "RPBE relaxation of an element's crystal in our DFT code, 2 runs (2 atoms): 8 to 9 s each on 8 vCPUs (AMD EPYC)."]}